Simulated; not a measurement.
{"material": "amorphous SiO₂/largely crystalline HfO₂ with an oxide layer of 75% Ta and 25% B", "family": "dipole layers between amorphous silica and largely crystalline hafnia", "design": {"dopant": "Ta", "codopant": "B", "share": 25}, "added_cations_1e14_per_cm2": {"B": 1.81, "Ta": 5.44}, "method": "Learned potentials made this structure. NEP89 quenched the two films, and PET-MAD relaxed them, and then, with every mass set to 25 u, melted the middle of the stack at 5000 K, held it at 3200 K for 4.5 ps, cooled it to 1400 K in 9 ps and then to 100 K, and relaxed it. r²SCAN at 500 eV (PAW, Γ point, dipole correction) then relaxed it for up to 12 steps, towards 0.12 eV/Å. Atoms tagged 0 stayed where the potentials put them, and those tagged 2 moved as one body. The undoped stacks' and crystalline oxides' values were calculated beforehand in the DFT code, with the same PAW files. A threshold shift is the vacuum step of a blank, which is the same stack with a layer of HfO₂, less this stack's.", "check_against_measurements": "This method missed its check: for six elements, differences between mean shifts were 0.32 V off, where 0.25 was allowed and predicting no change gives 0.44. That supports a large change's direction, and not its size. The other quantities are unchecked.", "limits": "There is no silicon channel, gate metal or fixed charge, and the layer was put at the interface by hand. The potentials have no explicit long-range electrostatics. PET-MAD's energies favour large dipoles more than r²SCAN's do, so it probably exaggerates differences between layers. The slab's free faces can set its gap. The melt's height is fixed by an assumed volume for each oxide, which the added thickness mostly repeats.", "note": "This is one small glass. Its step scatters from glass to glass by 0.6 to 1.2 V, depending on the layer, so only the mean of many is a prediction. A state's shares are as the DFT code divides it among the atoms, and another division would give other shares.", "zero_of_the_shifts": "The blank only adds HfO₂ to HfO₂, which should shift nothing, yet its vacuum step lies 0.26 ± 0.05 V from that of the stack with no layer, for an unknown cause. So the zero of these shifts is unsure by about that much, and those from the blank were mostly more negative than the measured ones. This layer's mean shift is negative from the blank and positive from the stack with no layer, so the calculation doesn't show which way it moves a threshold.", "threshold_shift_of_all_cells_V": {"mean": -0.189, "standard_error": 0.071, "cells": 127, "mean_from_the_stack_with_no_layer": 0.075}, "r2SCAN": {"vacuum_step_hafnia_less_silica_eV": -1.825, "slab_gap_eV": 4.179, "highest_filled_state_shares": {"O": 0.96, "Si": 0.01, "Hf": 0.02, "Ta": 0.01, "B": 0.01}, "lowest_empty_state_shares": {"O": 0.36, "Si": 0.0, "Hf": 0.25, "Ta": 0.39, "B": 0.0}, "threshold_shift_V": 0.135, "largest_force_left_eV_per_angstrom": 0.076, "dopants": {"B": {"effective_coordination_number": 2.95, "oxygen_bond_angstrom": 1.382, "share_of_its_oxygens_on_Si": 0.33, "share_of_its_oxygens_on_Hf": 0.33}, "Ta": {"effective_coordination_number": 4.72, "oxygen_bond_angstrom": 1.921, "share_of_its_oxygens_on_Si": 0.19, "share_of_its_oxygens_on_Hf": 0.62}}, "Si_O_Si_bridges": 43, "oxygens_on_one_Si": 10, "O_O_bonds": 0}, "structure_from_the_learned_potentials": {"cell_angstrom": [10.5, 10.5, 29.0], "elements": "O O O O O O O O O Si O O Si Si O Si Si Si O O O O O O O Si O O O O O Si O O O O O O O O O O Si Si Si O Si O O O Si O O O Si Si O O Si Si Si O Si O Si Si O O Si O Si Si O Hf O O O O O O O Hf Hf O O O Hf Hf O Hf O O O Hf Hf O Hf O O O Hf O O O O O O Hf O O O O Hf O O Hf O Hf Hf O O O O Hf O Hf O O O O O Hf O Hf Hf O Hf Hf O Hf O Hf O O O O O O O O Ta Ta Ta Ta O O O B O B Ta O Ta O O O O O O O", "tags": "10010001001010111010110111011000110111100011001000000010111011111011000022212112122111212112221111111212121121222111112212211211122222122122212211111111111111111111111111", "positions_angstrom": [[3.084, 1.637, 10.337], [7.977, 2.748, 6.729], [0.426, 9.484, 7.311], [3.533, 8.874, 13.16], [2.584, 2.646, 5.601], [4.185, 0.449, 6.062], [9.515, 9.741, 5.124], [1.661, 5.692, 9.783], [2.039, 4.202, 7.627], [7.746, 1.691, 7.924], [1.022, 7.959, 10.873], [6.371, 1.012, 7.467], [2.312, 0.601, 9.312], [0.568, 9.525, 5.685], [5.969, 4.681, 13.673], [5.203, 4.724, 9.403], [1.153, 6.362, 11.171], [9.56, 9.828, 8.099], [5.336, 0.557, 9.852], [1.297, 8.131, 5.187], [8.504, 6.16, 9.97], [3.122, 9.699, 9.329], [8.597, 4.931, 5.487], [9.068, 10.219, 14.501], [7.608, 2.141, 9.473], [4.687, 1.982, 10.238], [0.085, 3.268, 6.099], [8.22, 3.858, 11.298], [5.455, 5.223, 10.956], [8.351, 9.051, 7.343], [9.152, 0.88, 7.929], [5.559, 10.349, 6.72], [2.206, 5.99, 12.366], [7.935, 1.381, 12.084], [2.138, 6.81, 7.363], [0.943, 0.175, 10.071], [9.528, 9.168, 9.563], [5.765, 2.524, 11.357], [1.808, 9.364, 16.141], [9.245, 4.48, 8.071], [2.243, 1.184, 7.754], [7.773, 6.522, 7.438], [8.716, 5.407, 11.388], [4.961, 8.58, 12.448], [9.147, 3.828, 6.563], [1.614, 5.299, 5.304], [6.064, 5.721, 12.399], [8.038, 7.598, 5.102], [1.598, 0.23, 5.351], [6.657, 4.666, 8.698], [1.607, 3.85, 6.109], [4.051, 5.562, 8.621], [10.165, 6.702, 6.467], [6.602, 9.758, 5.58], [7.389, 2.477, 11.034], [1.216, 6.734, 6.028], [9.978, 9.647, 12.076], [6.088, 9.51, 13.207], [4.723, 9.604, 9.488], [2.69, 1.112, 6.184], [6.058, 10.446, 14.559], [5.255, 7.031, 12.826], [10.312, 9.655, 13.651], [5.048, 8.683, 10.798], [0.186, 9.341, 10.674], [8.066, 5.465, 8.619], [4.667, 3.211, 9.203], [6.779, 9.819, 15.937], [8.619, 6.443, 6.065], [5.19, 9.317, 7.952], [2.451, 5.576, 8.375], [8.099, 9.102, 5.731], [5.523, 4.032, 22.081], [4.054, 7.533, 23.468], [2.758, 2.286, 23.843], [6.819, 4.081, 18.459], [5.2, 9.282, 23.894], [4.092, 5.683, 20.079], [9.273, 5.982, 19.817], [8.053, 4.034, 21.891], [9.389, 2.41, 19.862], [6.64, 5.782, 22.372], [1.389, 2.286, 22.369], [1.573, 2.389, 20.2], [8.193, 4.513, 15.958], [9.608, 8.807, 19.69], [1.39, 9.284, 22.366], [0.219, 2.284, 18.323], [10.451, 2.282, 23.895], [0.597, 9.388, 18.38], [7.651, 6.105, 12.378], [2.759, 9.287, 23.841], [2.757, 5.789, 23.842], [4.053, 0.533, 23.471], [8.359, 4.177, 19.749], [4.49, 7.628, 18.702], [3.044, 0.718, 19.728], [4.572, 8.52, 16.366], [2.051, 2.06, 15.691], [9.776, 8.937, 16.818], [5.532, 5.85, 18.659], [2.803, 7.534, 21.884], [7.076, 7.585, 18.296], [5.198, 5.782, 23.894], [9.544, 0.454, 18.341], [8.008, 5.786, 23.848], [6.877, 2.176, 20.23], [5.642, 2.37, 18.532], [0.273, 4.035, 22.082], [7.072, 9.307, 20.243], [0.274, 7.535, 22.081], [10.452, 9.284, 23.894], [9.304, 7.534, 23.474], [3.971, 1.556, 17.622], [10.044, 1.747, 16.291], [5.688, 9.148, 17.908], [1.491, 7.579, 18.055], [2.739, 7.312, 19.722], [4.052, 4.032, 23.472], [8.054, 0.534, 21.889], [6.953, 0.648, 18.084], [8.01, 2.286, 23.849], [8.055, 7.533, 21.89], [8.68, 0.048, 16.41], [1.614, 5.69, 20.223], [6.641, 2.285, 22.374], [4.595, 10.162, 19.201], [1.893, 9.253, 20.133], [1.878, 3.545, 17.884], [2.803, 0.535, 21.885], [5.525, 0.535, 22.082], [9.306, 0.533, 23.472], [0.275, 0.534, 22.078], [1.389, 5.786, 22.368], [2.87, 4.049, 19.77], [5.2, 2.283, 23.898], [6.641, 9.284, 22.371], [8.121, 0.586, 19.804], [5.527, 7.533, 22.081], [9.303, 4.034, 23.475], [8.009, 9.287, 23.847], [0.584, 7.385, 16.01], [2.801, 4.035, 21.887], [10.451, 5.785, 23.896], [7.005, 1.296, 14.309], [5.726, 5.84, 16.526], [5.518, 2.972, 16.274], [3.462, 4.376, 15.188], [9.151, 2.325, 13.853], [4.269, 4.163, 18.144], [3.309, 3.037, 16.63], [0.455, 2.083, 14.53], [2.14, 5.317, 14.165], [3.314, 9.012, 15.133], [9.518, 4.047, 17.901], [6.833, 5.881, 20.272], [0.909, 0.423, 13.778], [9.159, 4.983, 16.9], [0.228, 8.224, 14.207], [8.053, 1.61, 13.435], [8.236, 7.534, 19.844], [1.557, 0.653, 18.336], [6.36, 4.48, 15.539], [4.21, 2.4, 20.029], [9.583, 6.243, 16.891], [4.482, 0.147, 14.907], [1.299, 3.522, 13.671], [10.268, 5.668, 11.719], [2.582, 7.071, 15.051], [0.6, 5.526, 15.093]]}, "structure_after_r2SCAN": {"cell_angstrom": [10.5, 10.5, 29.0], "elements": "O O O O O O O O O Si O O Si Si O Si Si Si O O O O O O O Si O O O O O Si O O O O O O O O O O Si Si Si O Si O O O Si O O O Si Si O O Si Si Si O Si O Si Si O O Si O Si Si O Hf O O O O O O O Hf Hf O O O Hf Hf O Hf O O O Hf Hf O Hf O O O Hf O O O O O O Hf O O O O Hf O O Hf O Hf Hf O O O O Hf O Hf O O O O O Hf O Hf Hf O Hf Hf O Hf O Hf O O O O O O O O Ta Ta Ta Ta O O O B O B Ta O Ta O O O O O O O", "tags": "10010001001010111010110111011000110111100011001000000010111011111011000022212112122111212112221111111212121121222111112212211211122222122122212211111111111111111111111111", "positions_angstrom": [[3.073, 1.654, 10.347], [7.977, 2.748, 6.729], [0.426, 9.484, 7.311], [3.528, 8.998, 13.05], [2.584, 2.646, 5.601], [4.185, 0.449, 6.062], [9.515, 9.741, 5.124], [1.628, 5.694, 9.761], [2.039, 4.202, 7.627], [7.746, 1.691, 7.924], [1.012, 8.0, 10.831], [6.371, 1.012, 7.467], [2.314, 0.619, 9.308], [0.568, 9.525, 5.685], [5.958, 4.733, 13.571], [5.204, 4.739, 9.393], [1.136, 6.41, 11.125], [9.56, 9.828, 8.099], [5.327, 0.583, 9.849], [1.297, 8.131, 5.187], [8.516, 6.188, 9.949], [3.126, 9.721, 9.341], [8.597, 4.931, 5.487], [9.054, 10.406, 14.354], [7.595, 2.177, 9.457], [4.675, 2.003, 10.243], [0.085, 3.268, 6.099], [8.192, 3.911, 11.281], [5.45, 5.292, 10.926], [8.351, 9.051, 7.343], [9.152, 0.88, 7.929], [5.559, 10.349, 6.72], [2.224, 6.112, 12.298], [7.928, 1.407, 12.03], [2.138, 6.81, 7.363], [0.921, 0.196, 10.014], [9.503, 9.145, 9.541], [5.751, 2.559, 11.357], [1.764, 9.576, 16.038], [9.245, 4.48, 8.071], [2.243, 1.184, 7.754], [7.773, 6.522, 7.438], [8.712, 5.453, 11.375], [4.971, 8.656, 12.396], [9.147, 3.828, 6.563], [1.614, 5.299, 5.304], [6.064, 5.815, 12.345], [8.038, 7.598, 5.102], [1.598, 0.23, 5.351], [6.657, 4.666, 8.698], [1.607, 3.85, 6.109], [4.051, 5.562, 8.621], [10.165, 6.702, 6.467], [6.602, 9.758, 5.58], [7.372, 2.522, 11.007], [1.216, 6.734, 6.028], [9.928, 9.722, 11.982], [6.085, 9.62, 13.131], [4.728, 9.627, 9.475], [2.69, 1.112, 6.184], [6.023, 10.582, 14.458], [5.268, 7.119, 12.819], [10.302, 9.807, 13.533], [5.085, 8.69, 10.756], [0.17, 9.368, 10.62], [8.066, 5.465, 8.619], [4.66, 3.227, 9.207], [6.744, 9.949, 15.828], [8.619, 6.443, 6.065], [5.19, 9.317, 7.952], [2.451, 5.576, 8.375], [8.099, 9.102, 5.731], [5.456, 4.26, 21.868], [3.986, 7.76, 23.256], [2.69, 2.513, 23.631], [6.786, 4.287, 18.233], [5.133, 9.51, 23.681], [4.036, 5.892, 19.879], [9.227, 6.191, 19.639], [7.986, 4.261, 21.678], [9.321, 2.618, 19.678], [6.572, 6.01, 22.159], [1.322, 2.513, 22.156], [1.5, 2.622, 19.994], [8.182, 4.662, 15.772], [9.545, 9.038, 19.494], [1.323, 9.512, 22.154], [0.177, 2.501, 18.148], [10.384, 2.51, 23.682], [0.565, 9.618, 18.174], [7.653, 6.191, 12.342], [2.691, 9.515, 23.628], [2.69, 6.016, 23.63], [3.986, 0.76, 23.258], [8.305, 4.389, 19.548], [4.453, 7.834, 18.531], [3.005, 0.936, 19.523], [4.52, 8.72, 16.235], [2.061, 2.192, 15.498], [9.726, 9.146, 16.65], [5.472, 6.051, 18.452], [2.736, 7.762, 21.671], [7.036, 7.778, 18.096], [5.131, 6.009, 23.681], [9.505, 0.675, 18.155], [7.94, 6.013, 23.635], [6.826, 2.407, 20.036], [5.595, 2.576, 18.36], [0.206, 4.262, 21.869], [7.0, 9.522, 20.014], [0.207, 7.762, 21.868], [10.384, 9.512, 23.681], [9.237, 7.761, 23.261], [3.919, 1.718, 17.499], [10.049, 1.945, 16.119], [5.665, 9.346, 17.774], [1.433, 7.773, 17.878], [2.69, 7.53, 19.527], [3.985, 4.259, 23.259], [7.986, 0.762, 21.677], [6.906, 0.876, 17.902], [7.942, 2.514, 23.636], [7.988, 7.76, 21.677], [8.631, 0.258, 16.245], [1.561, 5.913, 20.014], [6.573, 2.512, 22.161], [4.544, 10.355, 19.063], [1.832, 9.472, 19.928], [1.843, 3.732, 17.67], [2.736, 0.762, 21.672], [5.458, 0.762, 21.869], [9.239, 0.76, 23.26], [0.207, 0.762, 21.865], [1.321, 6.013, 22.155], [2.816, 4.267, 19.562], [5.133, 2.511, 23.686], [6.574, 9.511, 22.158], [8.076, 0.806, 19.604], [5.46, 7.761, 21.868], [9.236, 4.261, 23.263], [7.942, 9.514, 23.634], [0.518, 7.533, 15.904], [2.733, 4.262, 21.674], [10.383, 6.012, 23.684], [7.013, 1.419, 14.26], [5.691, 6.014, 16.334], [5.48, 3.093, 16.148], [3.483, 4.538, 15.046], [9.137, 2.473, 13.715], [4.224, 4.357, 17.96], [3.284, 3.176, 16.457], [0.448, 2.237, 14.356], [2.128, 5.477, 14.097], [3.257, 9.189, 15.015], [9.487, 4.261, 17.727], [6.776, 6.09, 20.06], [0.905, 0.565, 13.604], [9.106, 5.175, 16.716], [0.218, 8.383, 14.105], [8.064, 1.69, 13.363], [8.195, 7.744, 19.641], [1.509, 0.877, 18.146], [6.339, 4.608, 15.426], [4.15, 2.626, 19.859], [9.465, 6.457, 16.72], [4.452, 0.329, 14.769], [1.287, 3.696, 13.544], [10.266, 5.715, 11.712], [2.543, 7.25, 14.952], [0.61, 5.636, 15.084]]}, "run_times": ["melt and quench of 2 cells with the learned potential PET-MAD, 64 runs (170 atoms): 2,229 to 7,857 s each on 4 vCPUs (AMD EPYC, Intel Xeon).", "r²SCAN relaxation, 128 runs (170 atoms): 117 to 1,176 s each on 16 vCPUs (AMD EPYC, Intel Xeon).", "HSE06 single point, 4 runs (170 atoms): 427 to 1,407 s each on 16 vCPUs (AMD EPYC, Intel Xeon)."]}